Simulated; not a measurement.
{"formula": "CsHoCoSe3", "space_group": "Cmcm", "property": "band gap and magnetic moments under pressure", "method": {"name": "r²SCAN+rVV10, from cells of slightly less and more volume with the shape and atoms relaxed, at 0 K", "program": "our DFT code", "known_error": "In our tests of r²SCAN on nine mostly stiff crystals without moments, the gap's dE/d ln V was on average 1.0 eV from the measured one and its dE/dP 7 meV per GPa, though a soft crystal's error per GPa can be many times that, and those tests say nothing of a magnet's slopes; none of those tests used our PAW files with 4f in the core."}, "notes": ["With 4f held in the core, the band edges are those of the other electrons, and the real crystal may have a 4f level between them.", "The remaining notes are on the crystal's structure and ground state.", "Ho is calculated as trivalent, with its 4f electrons held in the core, so their moment and levels are left out. Its PAW file is pslibrary's, regenerated with an added f projector that was set by agreement with VASP.", "r²SCAN's large moments can open a gap in a chalcogenide or pnictide of Fe, Co or Ni that is really a metal, as FeSe is, though a real gap may also be over twice as wide.", "r²SCAN+rVV10 can choose the wrong magnetic order, or give one to a crystal that really has none."], "structure": {"cell": {"a": 4.074, "b": 15.809, "c": 10.758}, "sites": [["Cs", "4c", 0, 0.2598, 0.25], ["Ho", "4a", 0, 0, 0], ["Co", "4c", 0, 0.5356, 0.25], ["Se", "4c", 0, 0.9468, 0.25], ["Se", "8f", 0, 0.3824, 0.5618]], "relaxed_in": "r²SCAN+rVV10", "starting_structure": "a calculated one from the Materials Project"}, "values": {"gap_slope_with_pressure_meV_per_GPa": -36.2, "gap_slope_with_log_volume_eV": 1.05, "least_direct_gap_slope_with_log_volume_eV": 1.05, "log_moment_slope_with_log_volume": 0.14, "hydrostatic_bulk_modulus_GPa": 28.9}, "ground_state": {"method": "r²SCAN+rVV10", "program": "our DFT code", "energy_above_hull_meV_per_atom": 0, "band_gap_eV": 0.98, "magnetic_order_without_4f_moments": "antiferromagnetic"}, "notes_on_the_results": {"notes": ["With 2% less and more volume (steps of 0.02 in ln V), and the shape and atoms relaxed, in the same magnetic order, the pressure changes by +0.61 and −0.55 GPa, which is a bulk modulus of 28.9 GPa. Each 1% of volume changes a by 0.24%, b by 0.54% and c by 0.22%.", "The r²SCAN+rVV10 gap changes by −21 meV when squeezed and by +21 meV when stretched, so dE/d ln V is 1.05 eV and dE/dP is −36.2 meV per GPa.", "The gap stays direct, so the least direct gap has nearly the same slope.", "The integral of the spin density's size, which is 0.46 μB per atom, changes by −0.29% when squeezed and by +0.27% when stretched, so d ln m/d ln V is 0.14."]}, "run_times": {"this_property": ["Our DFT code, r²SCAN+rVV10 relaxation in a fixed cell, 7 runs (24 atoms, 60 k-points, spin-polarised): from 70 s (1 step) to 2.6 min (4 steps) on 16 vCPUs (AMD EPYC), summing to 14 min.", "Our DFT code, r²SCAN+rVV10 single point with band energies, 3 runs (24 atoms, 60 k-points, bands at 40 k-points, spin-polarised): 78 to 97 s each on 16 vCPUs (AMD EPYC), summing to 4.5 min.", "Together these used 4.9 vCPU-hours."]}}